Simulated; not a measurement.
{"material": "amorphous Ge₉Se₇₅S₁₆", "family": "infrared chalcogenide glasses", "design": {"base": "Se", "second": "Ge", "second_percent": 9, "third": "S", "third_percent": 16, "fourth": null, "fourth_percent": 0}, "nominal_atomic_percent": {"Ge": 9.0, "S": 16.0, "Se": 75.0}, "method": "One cell of this glass, which learned potentials quenched from the melt and DFT then relaxed. One cell's values scatter about the glass's. The melts were cooled under a load, which was chosen to bring six trial glasses near their measured densities. So fast a quench leaves more disorder than a real glass has, and the composition may really crystallise or unmix. VASP then calculated the cells in r²SCAN+rVV10 at one k-point, without spin. A learned potential proposes how the ions follow a strain or a field, and directions in which it slides are pinned. That can leave one cell's modulus a fifth too high. The moduli are Voigt's averages, an upper bound. Neighbours are counted within 0.4 Å of the sum of their covalent radii but not across four-membered rings, and their means are over the atoms. The mean bond length averages each kind of bond's median. The formation energy is from the elements' crystals and molecules, with no correction. The electrons' responses are plain r²SCAN's. The spectrum is of independent electrons on a finer mesh, with the empty bands raised by HSE06's shift. Tauc's line is fitted where α is 100,000 to 400,000 per cm. The index is at 1550 nm, from that spectrum alone. The index leaves out the defects' absorption, below the Tauc gap or under 0.25 eV in r²SCAN. A nearly gapless cell's index can be a fifth from the others'.", "check_against_measurements": {"summary": "Against measurements on chalcogenide films and glasses, this method's mean error, and its root-mean-square error in a change, were: density 3% low and 4% (32 cases, and 1 with no value); Young's modulus 14% low and 20% (32 cases); index 7% high and 11% (18 cases); dielectric constant κ 4% high and 24% (8 cases, and 2 with no value); Tauc gap 22% low and 29% (27 cases). Over amorphous materials of all sorts, they were 1% high and 2% for 50 bond lengths, and 1% high and 13% for 53 coordination numbers. Between like materials the Tauc gap did no better than predicting no change. There were too few cases to judge dielectric constant κ. No formation energy or thermal conductivity was compared.", "properties": {"density": {"bar": "met", "least_change_taken_as_resolved": "10%"}, "Young's modulus": {"bar": "missed, with an error in a change of 20%, against a bar of 13% and 44% for predicting no change", "least_change_taken_as_resolved": "22%"}, "refractive index": {"bar": "missed, with an error in a change of 11%, against a bar of 3.5% and 22% for predicting no change", "least_change_taken_as_resolved": "13%"}, "mean bond length": {"bar": "missed, with an error in a change of 2.7% among films, against a bar of 2% and 22% for predicting no change", "least_change_taken_as_resolved": "4%"}, "mean coordination number": {"bar": "missed, with an error in a change of 13% (15% among films), against a bar of 10% and 69% for predicting no change", "least_change_taken_as_resolved": "17%"}}, "failed": {"Tauc gap, between like materials": "an error in a change of 29%, against a bar of 9% and 24% for predicting no change"}}, "atoms_in_the_cell": {"Ge": 9, "S": 16, "Se": 75}, "density_g_per_cm3": 3.893, "youngs_modulus_gpa": 12.113, "mean_coordination": 2.18, "mean_bond_length_angstrom": 2.322, "formation_energy_ev_per_atom": 0.004, "static_dielectric_constant": 7.424, "refractive_index": 2.467, "tauc_gap_ev": 1.781, "bulk_modulus_gpa": 10.571, "shear_modulus_gpa": 4.627, "electronic_dielectric_constant": 6.17, "hse06_gap_between_levels_at_gamma_ev": 2.037, "failures": [], "structure_from_the_learned_potential": {"cubic_cell_side_angstrom": 14.404, "positions_angstrom": {"Ge": [[8.726, 13.134, 12.687], [4.873, 5.678, 5.838], [8.944, 3.762, 13.2], [8.482, 4.859, 5.07], [9.061, 1.965, 4.447], [1.915, 6.218, 5.57], [0.214, 10.494, 13.878], [1.802, 9.825, 1.864], [5.64, 2.715, 13.65]], "S": [[5.245, 4.563, 7.753], [10.177, 6.144, 5.804], [7.675, 2.548, 0.148], [0.116, 8.718, 0.863], [13.151, 7.672, 4.625], [7.095, 12.794, 7.688], [11.546, 4.651, 5.789], [5.066, 8.704, 13.065], [5.265, 1.098, 8.344], [13.039, 11.81, 0.408], [2.772, 4.47, 13.966], [0.642, 7.298, 4.02], [11.144, 1.249, 4.856], [11.577, 8.821, 13.885], [9.068, 3.81, 3.183], [14.27, 3.723, 3.839]], "Se": [[10.044, 6.333, 10.23], [9.981, 4.243, 9.078], [0.699, 1.73, 3.411], [11.429, 12.771, 7.33], [4.028, 2.662, 7.551], [10.189, 0.806, 10.045], [5.773, 3.159, 11.338], [6.946, 11.6, 12.985], [10.308, 12.592, 3.481], [6.494, 11.165, 10.731], [5.281, 9.905, 1.669], [5.991, 1.819, 2.965], [10.029, 10.36, 10.928], [5.592, 11.14, 7.551], [7.66, 10.711, 4.49], [8.869, 14.085, 0.445], [13.667, 0.413, 12.915], [8.191, 6.312, 1.413], [13.519, 5.518, 0.838], [10.836, 12.12, 12.14], [13.979, 13.776, 0.565], [2.864, 7.932, 12.966], [8.115, 0.362, 11.056], [1.433, 5.689, 9.222], [13.962, 7.543, 11.941], [2.733, 0.896, 0.507], [3.206, 13.898, 2.312], [9.947, 8.507, 12.549], [2.83, 11.044, 10.866], [4.076, 0.999, 3.921], [3.64, 8.502, 2.568], [12.239, 3.993, 11.954], [4.677, 4.376, 0.638], [14.041, 4.093, 13.463], [4.6, 12.499, 10.326], [6.358, 7.221, 9.867], [8.448, 8.65, 1.242], [7.733, 0.251, 3.509], [0.799, 4.827, 7.187], [13.143, 9.676, 5.64], [6.316, 0.052, 6.559], [1.394, 0.606, 6.856], [11.918, 9.348, 7.669], [14.147, 9.957, 11.613], [8.08, 2.928, 6.38], [10.04, 0.163, 7.796], [9.761, 11.996, 1.298], [3.061, 9.289, 9.329], [1.146, 9.521, 7.97], [10.102, 10.74, 7.255], [0.763, 11.207, 3.499], [10.825, 2.332, 12.879], [4.51, 0.643, 13.426], [13.638, 6.611, 9.9], [7.714, 4.514, 11.268], [0.796, 13.518, 11.611], [3.085, 5.784, 12.205], [9.93, 5.58, 14.384], [11.993, 4.149, 7.958], [3.624, 7.606, 6.449], [2.437, 11.157, 14.378], [6.34, 7.172, 12.308], [14.242, 0.928, 8.569], [3.303, 4.717, 4.344], [5.833, 11.522, 3.284], [1.462, 11.679, 7.062], [6.797, 9.524, 6.318], [6.787, 6.449, 4.665], [8.528, 7.845, 9.217], [10.677, 8.994, 1.659], [11.668, 0.128, 3.048], [2.58, 11.451, 5.044], [13.893, 13.283, 9.685], [14.352, 0.19, 5.012], [12.555, 4.155, 2.496]]}}, "structure_relaxed_by_dft": {"cubic_cell_side_angstrom": 14.461, "positions_angstrom": {"Ge": [[8.777, 13.121, 12.616], [4.927, 5.624, 5.759], [8.982, 3.625, 13.376], [8.55, 4.819, 5.132], [9.146, 1.913, 4.486], [1.957, 6.277, 5.575], [0.175, 10.655, 13.871], [1.782, 9.933, 1.804], [5.59, 2.841, 13.84]], "S": [[5.295, 4.486, 7.669], [10.203, 6.155, 5.901], [7.609, 2.605, 0.332], [0.033, 8.889, 0.815], [13.232, 7.644, 4.614], [7.239, 12.721, 7.704], [11.604, 4.686, 5.943], [4.972, 8.751, 12.996], [5.392, 1.031, 8.293], [13.136, 12.146, 0.235], [2.739, 4.711, 14.29], [0.688, 7.391, 4.029], [11.229, 1.13, 4.873], [11.529, 8.72, 13.956], [9.225, 3.782, 3.258], [14.252, 3.762, 4.092]], "Se": [[9.999, 6.337, 10.283], [10.061, 4.171, 9.261], [0.707, 1.822, 3.585], [11.535, 12.732, 7.457], [4.144, 2.551, 7.429], [10.22, 0.776, 10.077], [5.763, 3.1, 11.514], [7.054, 11.527, 12.957], [10.301, 12.733, 3.343], [6.563, 11.114, 10.701], [5.251, 10.075, 1.527], [5.961, 1.895, 3.188], [10.091, 10.293, 10.914], [5.694, 11.119, 7.518], [7.62, 10.874, 4.318], [8.914, 14.171, 0.281], [14.171, 0.576, 12.88], [8.358, 6.192, 1.464], [13.633, 5.479, 1.002], [10.89, 12.119, 12.058], [14.378, 13.933, 0.467], [2.756, 8.032, 12.879], [8.12, 0.282, 10.994], [1.458, 5.748, 9.273], [13.774, 7.716, 11.898], [2.668, 1.304, 0.893], [3.146, 14.114, 2.481], [9.86, 8.564, 12.634], [2.885, 10.995, 10.833], [4.121, 0.946, 4.203], [3.668, 8.668, 2.521], [12.266, 3.896, 12.238], [4.762, 4.627, 0.685], [14.039, 3.899, 13.788], [4.676, 12.451, 10.302], [6.281, 7.06, 9.939], [8.435, 8.547, 1.232], [7.762, 0.301, 3.442], [0.801, 4.941, 7.209], [13.162, 9.654, 5.623], [6.555, 14.433, 6.574], [1.273, 0.623, 6.97], [11.954, 9.345, 7.664], [14.182, 10.101, 11.6], [8.159, 2.872, 6.432], [10.172, 0.114, 7.821], [9.75, 12.069, 1.194], [3.124, 9.295, 9.237], [1.198, 9.531, 7.888], [10.144, 10.745, 7.276], [0.81, 11.353, 3.457], [10.845, 2.161, 13.051], [4.236, 0.896, 13.676], [13.729, 6.742, 9.853], [7.738, 4.4, 11.464], [1.012, 13.566, 11.525], [2.888, 5.818, 12.36], [10.046, 5.498, 14.404], [12.071, 4.27, 8.107], [3.748, 7.601, 6.403], [2.431, 11.274, 14.386], [6.222, 7.142, 12.352], [14.1, 0.85, 8.618], [3.274, 4.691, 4.338], [5.798, 11.73, 3.11], [1.452, 11.696, 7.018], [6.785, 9.574, 6.049], [6.851, 6.39, 4.597], [8.421, 7.743, 9.236], [10.62, 9.082, 1.664], [11.752, 0.189, 2.968], [2.616, 11.549, 4.999], [13.949, 13.254, 9.766], [14.398, 0.17, 5.041], [12.585, 4.263, 2.718]]}}, "run_times": ["melt and quench on a learned NEP in LAMMPS, and an anneal on PET-MAD-S 1.6, 6 runs (100 atoms): 706 to 990 s each on 4 vCPUs (AMD EPYC, Intel Xeon).", "r²SCAN+rVV10 relaxation in VASP, 6 runs (100 atoms): 595 to 2,080 s each on 16 vCPUs (AMD EPYC, Intel Xeon).", "r²SCAN response to a field in VASP, 4 runs (100 atoms): 1,638 to 2,418 s each on 16 vCPUs (AMD EPYC, Intel Xeon).", "r²SCAN+rVV10 force constants in VASP, 4 runs (100 atoms): 635 to 904 s each on 16 vCPUs (AMD EPYC, Intel Xeon).", "r²SCAN+rVV10 elastic constants in VASP, 6 runs (100 atoms): 849 to 1,435 s each on 16 vCPUs (AMD EPYC, Intel Xeon).", "HSE06 levels in VASP, 4 runs (100 atoms): 166 to 228 s each on 16 vCPUs (AMD EPYC, Intel Xeon).", "r²SCAN optical spectrum in VASP, 4 runs (100 atoms): 501 to 804 s each on 16 vCPUs (AMD EPYC, Intel Xeon)."]}